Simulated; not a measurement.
{"property": "binding of a point defect to a dislocation", "host": "Si", "host_structure": "diamond-cubic", "dislocation": "Frank partial of interstitial type", "burgers_vector": "1/3⟨111⟩, 3.14 Å long", "line": "⟨110⟩", "fault_plane": "{111}", "form": "5/7 ring, with every atom fourfold (rings as seen along the line)", "defect": "Au in place of Si", "series": ["Substitutes for Si, and its vacancy, at the Frank partial of interstitial type in Si, by defect", "Au in place of Si at the dislocations of Si, by dislocation", "Substitutional Au at the Frank partial of interstitial type in diamond-cubic elements, by host"], "definition": "The defect's energy in the perfect crystal less that at its best place found at the core, each over the same cell without it, so that a positive value means attraction. The defect is defined by the atoms added and removed, and may take any shape. The main value has the Fermi level at the middle of each method's own gap, and on each side the charge that HSE06 makes stable there, among those found. The cores' own bands keep their filling.", "cell": "A periodic cell of 624 atoms, 15.4 Å long along the line, has two straight dislocations of opposite sign, joined by a ribbon of extrinsic stacking fault. Each lies 19 Å from the nearest other, and the cell was strained to cancel its mean stress, except along the line. One dislocation takes the defect.", "method": "Plane-wave PAW DFT in our DFT code, at 0 K, with no vibrations or spin–orbit coupling. Every run has a cutoff of 330 eV (the middle of its fade, and below the program's default for many elements) and Gaussian smearing of 0.01 eV. r²SCAN relaxed the structures, at its own lattice. The values in HSE06 and a dielectric-dependent r²SCAN hybrid (8.5% exact exchange, which is 1/ε∞ in r²SCAN) are single points on those. Each supercell's energy follows our DFT code's search for lower electronic states, magnetic ones included. The reference is a perfect supercell of 576 atoms with the same length along the line. Forces are under 0.02 eV/Å, at the k-point (¼, ¼, ¼). Charged cells have Kumagai and Oba's correction, with r²SCAN's static permittivity (a mean of 11.7), and the two cells are aligned by the potential at the atoms farthest from the cores. A charge counts only where our own test finds its carriers bound to the defect, and not spread through the cell or along a core. A carrier that only a hybrid's own relaxation would trap is missed.", "search": "At the core the learned potential PET-MAD made 66 relaxations, from unlike sites and from random leaps. At each charge of the main search another learned potential relaxed 46 starts. DFT relaxed 13 structures: the lowest of those and some sites picked for their strain or bonding, and at other charges its own lowest and some with a bond opened. The perfect crystal was searched likewise, with 11 in DFT.", "known_errors": "This kind of calculation missed its small check against measurements. In Si, r²SCAN binds neutral O 44% and neutral B 90% more strongly than measured, and neutral Au 53% more weakly, though measurements average over sites. A weaker check of sites, mostly against images of nitride alloys, passed with 9 of 10: in eight cases in GaN, AlN and diamond (four from one experiment) r²SCAN puts the solute on the observed side of the core, as its size alone would, and in GaN it picks the dislocation that gathers more Al, but not the one that gathers more Mg. Binding energies in other hosts, and the charge levels, are unchecked. In 15 repeats, a cell with 1.8 times the atoms changed r²SCAN's binding by 0.025 eV (3%) on average, and by up to 0.08 eV (20%) for a charged dopant in GaAs. In 5, a longer line changed it by 0.016 eV (1%) on average. In 29 random cases, two searches from different seeds, one twice as wide and neither with exchanges of atoms, gave main values within 0.05 eV in 25. For a vacancy and an interstitial in SiC they differed by 0.6 and 0.7 eV (19 and 66%). In 6 cases the energy at some charge differed by over 0.1 eV, so the other charges and the levels are less sure. On 67 bindings in 14 semiconductors, r²SCAN in VASP differed by 0.024 eV (2%) on average, and at most by 0.18 eV (43%), for Cu in InP. That leaves out five in which VASP ended in another spin state, and those in which it gave no value. In 58 tests of r²SCAN, PBEsol and RPBE on small cells, these settings gave forces within 0.5% of those at 600 eV with the default cores.", "charge": {"at_the_core": -1, "in_the_perfect_crystal": 0}, "binding_energy_eV": {"r²SCAN": 2.02, "HSE06": 2.18, "dielectric-dependent r²SCAN hybrid": 2.08}, "agreement": "All find attraction. They span 0.16 eV, or 8% of their mean size.", "by_charge": {"+3": {"r²SCAN at the core": "leaves holes in a band", "r²SCAN in the perfect crystal": "4 Si at 2.43–2.44 Å, 0.0 μB, and metastable, as freeing carriers to a band gains 0.34 eV"}, "+2": {"r²SCAN at the core": "not calculated", "r²SCAN in the perfect crystal": "4 Si at 2.43–2.44 Å, 1.0 μB, and metastable, as freeing carriers to a band gains 0.12 eV"}, "+1": {"r²SCAN at the core": "5 Si at 2.41–2.78 Å, 0.0 μB, but not stable while the clean core is neutral, so the core itself may hold these carriers", "r²SCAN in the perfect crystal": "4 Si at 2.42 Å, 0.0 μB"}, "0": {"r²SCAN at the core": "5 Si at 2.41–2.79 Å, 1.0 μB, and metastable, as freeing carriers to a band gains 0.06 eV", "r²SCAN in the perfect crystal": "4 Si at 2.42 Å, 3.0 μB"}, "−1": {"r²SCAN at the core": "4 Si at 2.43–2.48 Å, 0.0 μB", "r²SCAN in the perfect crystal": "4 Si at 2.39 Å, 0.0 μB", "binding_eV": {"r²SCAN": 2.13, "HSE06": 2.28}}, "−2": {"r²SCAN at the core": "not calculated", "r²SCAN in the perfect crystal": "4 Si at 2.37 Å, 1.0 μB, and metastable, as freeing carriers to a band gains 0.17 eV"}}, "charge_levels": {"about": "Transitions between the charges that count, in eV above the perfect crystal's valence edge, so with no shallow, hydrogen-like ones. HSE06 has only the charges that r²SCAN makes stable in or near its gap, at the core or in the crystal. The core's are given only within the window in which the clean core stays neutral, as judged by the clean array's bands and by opening a bond to trap two carriers.", "r²SCAN": {"crystal's_gap": 0.77, "in_the_perfect_crystal": {"+1/0": 0.14, "0/−1": 0.5}, "window": [0.16, 0.42], "at_the_core": "none found", "binding_eV_with_the_Fermi_level_at_the_window's_ends": [1.79, 2.05]}, "HSE06": {"crystal's_gap": 1.15, "in_the_perfect_crystal": {"+1/0": 0.26, "0/−1": 0.67}, "window": [0.19, 0.8], "at_the_core": "none found", "binding_eV_with_the_Fermi_level_at_the_window's_ends": [1.72, 2.28]}}, "by_place": {"about": "r²SCAN's binding at each unlike place that it relaxed, with the charge −1 there and in the perfect crystal.", "columns": ["x from the core's middle (Å)", "y", "the clean site's volume (% over the crystal's)", "nearest atoms", "binding (eV)"], "rows": [[-2.0, -1.2, 5.0, "4 Si at 2.43–2.48 Å", 2.13], [0.0, -0.3, -2.9, "5 Si at 2.40–2.82 Å", 1.8], [-2.7, 0.0, 4.7, "5 Si at 2.40–2.69 Å", 1.64], [-2.7, 2.3, 10.2, "4 Si at 2.44–2.50 Å", 0.96], [2.1, 0.9, -11.9, "6 Si at 2.44–2.58 Å", 0.91], [8.2, 10.2, 0.0, "4 Si at 2.38–2.39 Å", 0.17, "between the dislocations"]]}, "structures_in_r²SCAN": {"about": "Of the main states. Atoms are given in Å from the guest, with z along the line, and at the core y normal to {111}. The crystal's nearest neighbours are 2.36 Å apart. A Löwdin charge depends on its basis, and suits only a comparison of the two places.", "clean_core": {"period_ang": 3.85, "in_7.70_ang_of_line": {"rings_of_3_4_5_or_7_atoms": {"5": 4, "7": 6}, "atoms_without_their_four_usual_neighbours": {}}, "shortest_and_longest_bonds_ang": {"Si–Si": [2.26, 2.54]}, "least_and_greatest_bond_angle_deg": [86, 133]}, "at_the_core": {"ang_from_the_core's_middle": 2.3, "side": "away from the extra half-plane (stretched)", "clean_site's_Voronoi_volume_percent_over_the_crystal's": 5.0, "clean_site's_neighbours": {"Si": 4}, "electron's_potential_energy_at_the_clean_site_over_the_far_atoms'_eV": -0.25, "nearest_atoms": "4 Si at 2.43–2.48 Å", "ang_off_its_site": 0.23, "host_atoms_that_moved_over_0.3_bonds": 0, "Lowdin_charge_e": 0.63, "moment_added_to_the_cell_muB": 0.0, "charge_correction_eV": 0.06, "atoms": ["Au 0.00 0.00 0.00", "Si 0.23 -2.42 -0.16", "Si -1.11 1.13 -1.86", "Si -0.66 1.22 2.02", "Si 1.92 0.86 1.33", "Si 2.46 2.06 -0.63", "Si 2.02 0.84 -2.68", "Si -3.02 0.33 1.81", "Si -0.01 0.08 -3.64", "Si -2.07 -3.02 -0.18", "Si -3.31 0.33 -2.04", "Si 3.66 -0.80 1.48", "Si 1.16 -3.43 1.76", "Si 0.08 0.11 4.08", "Si -0.83 3.69 1.78", "Si -3.16 -2.10 1.75", "Si 1.17 -3.46 -2.08"]}, "in_the_perfect_crystal": {"nearest_atoms": "4 Si at 2.42 Å", "ang_off_its_site": 0.0, "host_atoms_that_moved_over_0.3_bonds": 0, "Lowdin_charge_e": 0.69, "moment_added_to_the_cell_muB": 3.0, "guest's_Hirshfeld_moment_muB": 0.56, "relaxation_volume_from_the_cell's_pressure_ang3": 3.2, "atoms": ["Au 0.00 0.00 0.00", "Si 1.14 -0.81 1.97", "Si 0.00 2.42 0.00", "Si 1.14 -0.81 -1.98", "Si -2.28 -0.81 0.00", "Si 0.00 0.00 3.85", "Si 0.00 0.00 -3.86", "Si -1.11 3.15 1.93", "Si 2.23 3.15 0.00", "Si -3.34 0.00 1.93", "Si 3.34 0.00 -1.93", "Si 3.34 0.00 1.93", "Si -2.23 -3.15 0.00", "Si 1.12 -3.15 1.93", "Si -1.11 3.15 -1.93", "Si -3.34 0.00 -1.93", "Si 1.12 -3.15 -1.93"]}}, "run_times": ["r²SCAN relaxation of the host alone in the dipole's cell, with a search for lower electronic states, in our DFT code (624 atoms): 403 s on 32 vCPUs (AMD EPYC).", "a search of a defect's sites and shapes, with the learned potential PET-MAD, 2 runs (576 to 624 atoms): 183 to 346 s each on 16 vCPUs (AMD EPYC).", "r²SCAN relaxation of the defect in the dipole's cell, with a search for lower electronic states, in our DFT code, 11 runs (624 atoms): 777 to 2,683 s each on 32 vCPUs (AMD EPYC).", "relaxations with a learned potential, and not DFT, 10 runs (576 to 624 atoms): 6 to 14 s each on one shared H100.", "r²SCAN relaxation of the defect in the dipole's cell, with a search for lower electronic states, in our DFT code, 2 runs (624 atoms): 37 to 55 s each on one H100.", "r²SCAN relaxation of the host after the guest has left, in the dipole's cell, with a search for lower electronic states, in our DFT code, 3 runs (624 atoms): 29 s each on one H100.", "HSE06 single point of the defect in the dipole's cell, with a search for lower electronic states, in our DFT code (624 atoms): 300 s on one H200.", "HSE06 single point of the host alone in the dipole's cell, with a search for lower electronic states, in our DFT code (624 atoms): 51 s on one H200.", "HSE06 single point of the defect in the dipole's cell, with a search for lower electronic states, in our DFT code (624 atoms): 65 s on one H100.", "r²SCAN relaxation of carriers that the clean core traps, in the dipole's cell, with a search for lower electronic states, in our DFT code, 2 runs (624 atoms): 420 to 443 s each on 32 vCPUs (AMD EPYC).", "dielectric-dependent r²SCAN hybrid single point of the defect in the dipole's cell, with a search for lower electronic states, in our DFT code (624 atoms): 71 s on one H200.", "dielectric-dependent r²SCAN hybrid single point of the host alone in the dipole's cell, with a search for lower electronic states, in our DFT code (624 atoms): 70 s on one H100.", "r²SCAN relaxation of the host alone in the perfect supercell, with a search for lower electronic states, in our DFT code (576 atoms): 321 s on 32 vCPUs (AMD EPYC).", "r²SCAN relaxation of the defect in the perfect supercell, with a search for lower electronic states, in our DFT code, 9 runs (576 atoms): 715 to 1,424 s each on 32 vCPUs (AMD EPYC).", "r²SCAN relaxation of the defect in the perfect supercell, with a search for lower electronic states, in our DFT code, 2 runs (576 atoms): 53 to 56 s each on one H100.", "HSE06 single point of the defect in the perfect supercell, with a search for lower electronic states, in our DFT code, 3 runs (576 atoms): 54 to 78 s each on one H100.", "HSE06 single point of the host alone in the perfect supercell, with a search for lower electronic states, in our DFT code (576 atoms): 47 s on one H100.", "HSE06 single point of the defect in the perfect supercell, with a search for lower electronic states, in our DFT code, 3 runs (576 atoms): 53 to 64 s each on one H200.", "dielectric-dependent r²SCAN hybrid single point of the defect in the perfect supercell, with a search for lower electronic states, in our DFT code (576 atoms): 96 s on one H200.", "dielectric-dependent r²SCAN hybrid single point of the host alone in the perfect supercell, with a search for lower electronic states, in our DFT code (576 atoms): 56 s on one H200."]}